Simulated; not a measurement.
{"formula": "Zn2SiO4", "space_group": "I-42d", "property": "core-level binding energy in X-ray photoemission", "of": {"line": "Si 2p3/2"}, "method": {"name": "HSE06 without the valence electrons' spin–orbit coupling, with a core electron taken out of one atom in a supercell of 56 atoms, and the valence electrons relaxed (ΔSCF)", "program": "dft", "known_error": "In our tests without moments, this calculation in HSE06 missed 25 measured lines of B to Ti by 0.45 eV on average, mostly on the low side."}, "notes": ["The hole leaves the supercell charged. The DFT code adds 0.75 eV for its periodic images, with the electrons' permittivity of 3.2 that it gives in r²SCAN.", "Counted from the valence band's top, an energy tells as much of that top as of the atom's charge, and a spectrum that is counted from the Fermi level would lie higher.", "The energies are the calculation's own, with no measured line to set their scale. In the supercell, the DFT code's search for a lower state of the electrons was off. Satellites, vibrations and surfaces are left out.", "The remaining notes are on the crystal's structure and ground state.", "The measured crystal that matches it was made under high pressure, and may be only metastable at normal pressure.", "A real form can lie above another if it is made at high pressure or temperature. DFT can also misrank two forms, as r²SCAN puts rutile above anatase, and hcp Co above bcc.", "The gap in r²SCAN is typically 20 to 30% too narrow, by our tests."], "caution": "The crystal's structure or ground state is in some doubt; see the notes after the results.", "values": {"binding_energy_from_the_valence_band_top_eV": 98.36, "counted_from": "the valence band's top"}, "structure": {"cell": {"a": 7.013, "c": 6.442}, "sites": [["Zn", "8d", 0.3438, 0.25, 0.125], ["Si", "4a", 0, 0, 0], ["O", "16e", 0.0151, 0.693, 0.3921]], "relaxed_in": "r²SCAN", "starting_structure": "a measured one from the Crystallography Open Database"}, "ground_state": {"method": "r²SCAN", "program": "dft", "energy_above_hull_meV_per_atom": 15, "magnetic_order": "none"}, "notes_on_the_results": {"notes": ["The same calculation in plain r²SCAN gives 101.02 eV. Part of that difference is the core's own, and alike in all of the element's crystals.", "The remaining notes are on the crystal's structure and ground state.", "The crystal lies 15 meV per atom above another structure of this formula, a measured one (COD 9007627) in space group R-3."]}, "run_times": {"this_property": ["HSE06 single point (14 atoms, 32 k-points): 13 s on 16 vCPUs (AMD EPYC).", "r²SCAN DFPT permittivity and Born charges with their ground state (14 atoms, 4×4×4 k-mesh, 4×4×4 k-mesh for the field's response in a reduced basis): 62 s on 16 vCPUs (Intel Xeon).", "pydefect, image-charge correction: 2 s on 4 vCPUs (AMD EPYC).", "HSE06 ΔSCF core-level binding energy from a ground state and a spin-polarised core-hole run (56 atoms, 2×2×2 k-mesh): 5.8 min on 16 vCPUs (AMD EPYC).", "r²SCAN single point (14 atoms, 32 k-points): 2 s on 4 vCPUs (AMD EPYC).", "r²SCAN ΔSCF core-level binding energy from a ground state and a spin-polarised core-hole run (56 atoms, 2×2×2 k-mesh): 15 s on 16 vCPUs (AMD EPYC).", "Together these used 1.9 vCPU-hours."]}}